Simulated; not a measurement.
{"series": "Wet etching by Cl₂, as an oxidant, with 3 further water molecules: Ge(GeH₃)–GeH₃, with H or OH on the centre", "what_changes": "the number of OH groups on the centre", "about": "These values are gathered from the members' own records, and the series may have further members that aren't given here. A pair of members is compared in the methods that have both. The methods disagree on it if two put it in opposite orders, each by more than any stated margin, and it's otherwise too close to tell if one is within that margin. Signs are counted likewise. A percentage is null where the mean size is within the margin. Agreement between methods doesn't show that they're right.", "quantities": [{"quantity": "the free-energy barrier at 25 °C, in kJ/mol, as the largest rise from the separate reactants, their complex or an intermediate", "methods_and_checks": ["Each cluster is a free molecule, whose name gives the bond that breaks after a dash, or as atoms 1 and 2 of its SMILES, and one step's rate isn't a film's etch rate. The functionals' values are def2-TZVPD single points by PySCF 2.15.1, in SMD water unless another continuum is named, on B3LYP-D4's structures, which a learned potential proposed, and with B3LYP-D4's vibrations. Any CCSD(T) is Psi4 1.11's DLPNO, with MP2's correction to the basis limit and ωB97M-V's solvation. The separate reactants are the cluster alone, and the etchant with its waters, each at 1 mol/L but for water, which is pure. Every method's barrier is along the path whose top is the lowest found by ωB97M-V, though it may start from a minimum beside that path, and every method's highest free energy is on that same path, which needn't be the lowest by the other methods. These calculations missed their check against measurements. ωB97M-V's barriers are 13 kJ/mol (17%) off on average for molecules in water, and order 49 of 53 clearly different pairs rightly, but its differences are about as far off as the measured ones are large. Against films' etch rates it's 27 kJ/mol (30%) off for Si, Ge and their compounds, and 44 (54%) too low for metals' oxides. It orders only 24 of 35 clear pairs of films rightly, and wrongly makes nitride faster than silica in dilute HF, and Ge slower than Si in H₂O₂.", "The products' complex is the lowest oxidised form that was found, which may lie further steps beyond the last saddle."], "members": [{"member": "GeH₂(GeH₃)–GeH₃", "note": "Oxidation in one step.", "ωB97M-V": 103.6, "PBE0-D3(BJ)": 72.9, "r²SCAN-D4": 61.8, "LC-ωPBE-D3(BJ)": 120.2, "ωB97M-V in C-PCM": 131.9}, {"member": "Ge(GeH₃)(OH)₂–GeH₃", "note": "Oxidation in one step.", "ωB97M-V": 86.0, "PBE0-D3(BJ)": 59.2, "r²SCAN-D4": 46.1, "LC-ωPBE-D3(BJ)": 100.7, "ωB97M-V in C-PCM": 94.7}], "agreement": {"margin": 4.0, "all methods": {"on_each_member's_sign": {"agree": 2, "disagree": 0}, "on_each_pair's_order": {"agree": 1, "disagree": 0}}, "PBE0-D3(BJ) against ωB97M-V": {"on_each_member's_sign": {"agree": 2, "disagree": 0}, "on_each_pair's_order": {"agree": 1, "disagree": 0}, "mean_difference": -28.7, "mean_absolute_difference_as_percent_of_the_mean_size": 30.3, "mean_absolute_difference_in_changes_between_members_as_percent_of_their_mean_size": 22.2}, "r²SCAN-D4 against ωB97M-V": {"on_each_member's_sign": {"agree": 2, "disagree": 0}, "on_each_pair's_order": {"agree": 1, "disagree": 0}, "mean_difference": -40.8, "mean_absolute_difference_as_percent_of_the_mean_size": 43.1, "mean_absolute_difference_in_changes_between_members_as_percent_of_their_mean_size": 10.8}, "LC-ωPBE-D3(BJ) against ωB97M-V": {"on_each_member's_sign": {"agree": 2, "disagree": 0}, "on_each_pair's_order": {"agree": 1, "disagree": 0}, "mean_difference": 15.7, "mean_absolute_difference_as_percent_of_the_mean_size": 16.5, "mean_absolute_difference_in_changes_between_members_as_percent_of_their_mean_size": 10.8}, "ωB97M-V in C-PCM against ωB97M-V": {"on_each_member's_sign": {"agree": 2, "disagree": 0}, "on_each_pair's_order": {"agree": 1, "disagree": 0}, "mean_difference": 18.5, "mean_absolute_difference_as_percent_of_the_mean_size": 19.5, "mean_absolute_difference_in_changes_between_members_as_percent_of_their_mean_size": 111.4}}}, {"quantity": "the path's highest free energy above the separate reactants at 25 °C, in kJ/mol", "methods_and_checks": ["Each cluster is a free molecule, whose name gives the bond that breaks after a dash, or as atoms 1 and 2 of its SMILES, and one step's rate isn't a film's etch rate. The functionals' values are def2-TZVPD single points by PySCF 2.15.1, in SMD water unless another continuum is named, on B3LYP-D4's structures, which a learned potential proposed, and with B3LYP-D4's vibrations. Any CCSD(T) is Psi4 1.11's DLPNO, with MP2's correction to the basis limit and ωB97M-V's solvation. The separate reactants are the cluster alone, and the etchant with its waters, each at 1 mol/L but for water, which is pure. Every method's barrier is along the path whose top is the lowest found by ωB97M-V, though it may start from a minimum beside that path, and every method's highest free energy is on that same path, which needn't be the lowest by the other methods. These calculations missed their check against measurements. ωB97M-V's barriers are 13 kJ/mol (17%) off on average for molecules in water, and order 49 of 53 clearly different pairs rightly, but its differences are about as far off as the measured ones are large. Against films' etch rates it's 27 kJ/mol (30%) off for Si, Ge and their compounds, and 44 (54%) too low for metals' oxides. It orders only 24 of 35 clear pairs of films rightly, and wrongly makes nitride faster than silica in dilute HF, and Ge slower than Si in H₂O₂.", "The products' complex is the lowest oxidised form that was found, which may lie further steps beyond the last saddle."], "members": [{"member": "GeH₂(GeH₃)–GeH₃", "ωB97M-V": 103.6, "PBE0-D3(BJ)": 72.9, "r²SCAN-D4": 61.8, "LC-ωPBE-D3(BJ)": 120.2, "ωB97M-V in C-PCM": 131.9}, {"member": "Ge(GeH₃)(OH)₂–GeH₃", "ωB97M-V": 86.0, "PBE0-D3(BJ)": 59.2, "r²SCAN-D4": 46.1, "LC-ωPBE-D3(BJ)": 100.7, "ωB97M-V in C-PCM": 94.7}], "agreement": {"margin": 4.0, "all methods": {"on_each_member's_sign": {"agree": 2, "disagree": 0}, "on_each_pair's_order": {"agree": 1, "disagree": 0}}, "PBE0-D3(BJ) against ωB97M-V": {"on_each_member's_sign": {"agree": 2, "disagree": 0}, "on_each_pair's_order": {"agree": 1, "disagree": 0}, "mean_difference": -28.7, "mean_absolute_difference_as_percent_of_the_mean_size": 30.3, "mean_absolute_difference_in_changes_between_members_as_percent_of_their_mean_size": 22.2}, "r²SCAN-D4 against ωB97M-V": {"on_each_member's_sign": {"agree": 2, "disagree": 0}, "on_each_pair's_order": {"agree": 1, "disagree": 0}, "mean_difference": -40.8, "mean_absolute_difference_as_percent_of_the_mean_size": 43.1, "mean_absolute_difference_in_changes_between_members_as_percent_of_their_mean_size": 10.8}, "LC-ωPBE-D3(BJ) against ωB97M-V": {"on_each_member's_sign": {"agree": 2, "disagree": 0}, "on_each_pair's_order": {"agree": 1, "disagree": 0}, "mean_difference": 15.7, "mean_absolute_difference_as_percent_of_the_mean_size": 16.5, "mean_absolute_difference_in_changes_between_members_as_percent_of_their_mean_size": 10.8}, "ωB97M-V in C-PCM against ωB97M-V": {"on_each_member's_sign": {"agree": 2, "disagree": 0}, "on_each_pair's_order": {"agree": 1, "disagree": 0}, "mean_difference": 18.5, "mean_absolute_difference_as_percent_of_the_mean_size": 19.5, "mean_absolute_difference_in_changes_between_members_as_percent_of_their_mean_size": 111.4}}}, {"quantity": "the free energy of the whole reaction with the neutral reagent, between separate molecules with no explicit water at 25 °C, in kJ/mol", "methods_and_checks": ["Each cluster is a free molecule, whose name gives the bond that breaks after a dash, or as atoms 1 and 2 of its SMILES, and one step's rate isn't a film's etch rate. The functionals' values are def2-TZVPD single points by PySCF 2.15.1, in SMD water unless another continuum is named, on B3LYP-D4's structures, which a learned potential proposed, and with B3LYP-D4's vibrations. Any CCSD(T) is Psi4 1.11's DLPNO, with MP2's correction to the basis limit and ωB97M-V's solvation. The separate reactants are the cluster alone, and the etchant with its waters, each at 1 mol/L but for water, which is pure.", "Against eight measured equilibria, ωB97M-V's net reactions are 28 kJ/mol (109%) too favourable for the four in which HF replaces a borate's OH, and 6 (47%) off on average for the rest."], "members": [{"member": "GeH₂(GeH₃)–GeH₃", "ωB97M-V": -303.7, "PBE0-D3(BJ)": -294.6, "r²SCAN-D4": -300.2, "LC-ωPBE-D3(BJ)": -303.4, "CCSD(T)": -297.4, "ωB97M-V in C-PCM": -291.6}, {"member": "Ge(GeH₃)(OH)₂–GeH₃", "ωB97M-V": -321.3, "PBE0-D3(BJ)": -313.7, "r²SCAN-D4": -322.3, "LC-ωPBE-D3(BJ)": -320.5, "CCSD(T)": -315.8, "ωB97M-V in C-PCM": -313.2}], "agreement": {"margin": 4.0, "all methods": {"on_each_member's_sign": {"agree": 2, "disagree": 0}, "on_each_pair's_order": {"agree": 1, "disagree": 0}}, "PBE0-D3(BJ) against ωB97M-V": {"on_each_member's_sign": {"agree": 2, "disagree": 0}, "on_each_pair's_order": {"agree": 1, "disagree": 0}, "mean_difference": 8.35, "mean_absolute_difference_as_percent_of_the_mean_size": 2.7, "mean_absolute_difference_in_changes_between_members_as_percent_of_their_mean_size": 8.5}, "r²SCAN-D4 against ωB97M-V": {"on_each_member's_sign": {"agree": 2, "disagree": 0}, "on_each_pair's_order": {"agree": 1, "disagree": 0}, "mean_difference": 1.25, "mean_absolute_difference_as_percent_of_the_mean_size": 0.7, "mean_absolute_difference_in_changes_between_members_as_percent_of_their_mean_size": 25.6}, "LC-ωPBE-D3(BJ) against ωB97M-V": {"on_each_member's_sign": {"agree": 2, "disagree": 0}, "on_each_pair's_order": {"agree": 1, "disagree": 0}, "mean_difference": 0.55, "mean_absolute_difference_as_percent_of_the_mean_size": 0.2, "mean_absolute_difference_in_changes_between_members_as_percent_of_their_mean_size": 2.8}, "CCSD(T) against ωB97M-V": {"on_each_member's_sign": {"agree": 2, "disagree": 0}, "on_each_pair's_order": {"agree": 1, "disagree": 0}, "mean_difference": 5.9, "mean_absolute_difference_as_percent_of_the_mean_size": 1.9, "mean_absolute_difference_in_changes_between_members_as_percent_of_their_mean_size": 4.5}, "ωB97M-V in C-PCM against ωB97M-V": {"on_each_member's_sign": {"agree": 2, "disagree": 0}, "on_each_pair's_order": {"agree": 1, "disagree": 0}, "mean_difference": 10.1, "mean_absolute_difference_as_percent_of_the_mean_size": 3.2, "mean_absolute_difference_in_changes_between_members_as_percent_of_their_mean_size": 22.7}}}]}